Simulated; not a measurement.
{"formula": "Cs3K3CoF8", "space_group": "C2/m", "property": "magnetic ground state among collinear orders", "method": {"name": "r²SCAN+U (U = 2.3 eV on Co)", "program": "dft", "known_error": "On oxides and halides with a U in our tests, it told rightly whether a magnet has a net moment or is an antiferromagnet in 158 of 184, missed measured ordered moments by 0.3 μB on average, and gave an order to 10 of 11 that really have none. Its competing phases and elements may have used any of our builds. Put on one zero, their energies agreed within 0.13 meV per atom in nine of ten, but about one magnetic run in fifty ended in another state."}, "notes": ["The moments are spins alone, and a site's is that within a sphere whose radius is about 0.4 of its atom's shortest bond.", "In our tests on five chlorides and bromides, the gap in r²SCAN with a U was up to 1.5 eV too narrow. We have tested no fluoride, whose gap may be several eV too narrow.", "With a U, an order of the d orbitals can distort a crystal far more than it really does."], "caution": "Some of these results are doubtful; see the notes after them.", "structure": {"cell": {"a": 13.165, "b": 7.63, "c": 7.948, "beta": 123.35}, "sites": [["Cs", "2a", 0, 0, 0], ["Cs", "4e", 0.25, 0.25, 0], ["K", "2d", 0, 0.5, 0.5], ["K", "4f", 0.25, 0.25, 0.5], ["Co", "2c", 0, 0, 0.5], ["F", "4i", 0.1909, 0, 0.6763], ["F", "4i", 0.2621, 0, 0.2869], ["F", "8j", 0.0073, 0.1993, 0.3242]], "relaxed_in": "r²SCAN+U (U = 2.3 eV on Co)", "starting_structure": "a calculated one from the Alexandria database"}, "values": {"magnetic_order": "ferromagnetic", "kind_of_order_is_decided_in_this_method": false, "net_moment_μB_per_formula_unit": 3.0, "magnetisation_T": 0.1, "site_moments_μB": {"Co": 2.67}}, "ground_state": {"method": "r²SCAN+U", "program": "dft", "energy_above_hull_meV_per_atom": 57}, "notes_on_the_results": {"notes": ["The crystal's structure is within 0.1 Å of space group R-3m.", "The crystal's relaxation began in space group R-3m with 15 atoms in the primitive cell, and didn't keep that symmetry.", "The magnetic order is undecided, since the lowest states are too close to rank with confidence. One of them has opposed spins and no net moment, and the values are for another. The spins lie 7.6 Å or more apart and hardly couple, so they would be paramagnetic at all but the lowest temperatures.", "This is the lowest state found from seven collinear starts. With the full k-points, and relaxed only where that promised a gain, the best other state, in which the share of Co–Co pairs that are opposed is half at 7.61 Å and none at 7.95 Å, lies within 0.1 meV per Co of it.", "The electrons with a U may settle in several states, and this is the lowest that a search found in this cell. The orbitals with a U have less symmetry than the starting structure, and the atoms were free to follow. A run that starts from free atoms' orbitals, with high parallel spins, ends instead in a metal. That lies 67 meV per atom above the lowest state that a search of the orbitals finds, with both on a starting guess that a learned potential had relaxed and DFT hadn't."]}}